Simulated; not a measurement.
{"formula": "ScZrFe2", "space_group": "Fm-3m", "property": "magnetic ground state among collinear orders", "method": {"name": "r²SCAN", "program": "dft", "known_error": "On metals of V to Ni other than oxides and halides in our tests, it told rightly whether a magnet has a net moment or is an antiferromagnet in 82 of 96, made strong magnets' net moments 14% too large on average, and gave moments to 13 of 22 that have no magnetic order. Its competing phases and elements may have used any of our builds. Put on one zero, their energies agreed within 0.13 meV per atom in nine of ten, but about one magnetic run in fifty ended in another state."}, "notes": ["The moments are spins alone, and a site's is that within a sphere whose radius is about 0.4 of its atom's shortest bond.", "r²SCAN puts the magnetic metals Cr, Fe and Co too low in energy beside many of their compounds, so one that has been made can seem unstable, most of all where that element is among its competing phases.", "Plain r²SCAN's moments in the antiferromagnetic metals that we tested were about right where the measured ones are large, but 1 to 2 μB too high where those are about 2 μB or less. Plain r²SCAN also gives moments, small or large, to many metals that have no magnetic order."], "caution": "Some of these results are doubtful; see the notes after them.", "structure": {"cell": {"a": 6.401}, "sites": [["Sc", "4a", 0, 0, 0], ["Zr", "4b", 0.5, 0.5, 0.5], ["Fe", "8c", 0.25, 0.25, 0.25]], "relaxed_in": "r²SCAN", "starting_structure": "a calculated one from the Alexandria database"}, "values": {"magnetic_order": "antiferromagnetic", "kind_of_order_is_decided_in_this_method": true, "net_moment_μB_per_formula_unit": 0.0, "site_moments_μB": {"Fe": [2.14, -2.14]}, "list_of_orders": [{"order": "the ground state's order (spins opposed in 1/3 of the Fe–Fe pairs at 3.23 Å)", "energy_meV_per_magnetic_atom": -3.1}, {"order": "parallel spins on Fe with Sc and Zr opposed", "energy_meV_per_magnetic_atom": 0}, {"order": "spins opposed in 1/6 of the Fe–Fe pairs at 3.23 Å", "energy_meV_per_magnetic_atom": 18.0}, {"order": "spins opposed in half of the Fe–Fe pairs at 3.23 Å (1.2 μB on Fe)", "energy_meV_per_magnetic_atom": 149}, {"order": "spins opposed in all of the Fe–Fe pairs at 3.23 Å (1.1 μB on Fe)", "energy_meV_per_magnetic_atom": 184}]}, "ground_state": {"method": "r²SCAN", "program": "dft", "energy_above_hull_meV_per_atom": 205}, "notes_on_the_results": {"notes": ["By their coarse meshes of k-points, the list's energies can be several meV off.", "Spins are opposed in 1/3 of the Fe–Fe pairs at 3.20 Å and in 2/3 at 4.53 Å. The spins form alternating (100) layers, 3.2 Å apart.", "This is the lowest state found from 14 collinear starts. The list's distances and energies, per Fe, are from rougher runs with fewer k-points, on the structure relaxed from parallel spins. With the two compared states relaxed and with the full k-points, this state lies 5.4 meV per Fe below the state whose large Fe spins are parallel. The list leaves out further states, from +158 up."]}}